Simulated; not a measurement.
{"formula": "Ba2SrCaS4", "space_group": "P2/m", "property": "infrared spectrum", "method": {"name": "r²SCAN+rVV10, from the harmonic vibrations at Γ and the Born charges, with the response to a field in r²SCAN", "program": "dft", "known_error": "In our tests of r²SCAN on 200 measured infrared and Raman lines of 41 crystals, half of the frequencies were within 1.6% and nine in ten within 7%, soft ones worst, but no intensity was compared with a measurement."}, "notes": ["By symmetry, the optical modes are 4Ag + 2Bg, seen in Raman spectra alone; and 5Au + 10Bu, seen in infrared spectra alone.", "Only a few kinds of bond are examined in naming a mode's motion, so it may also stretch others.", "The lines are at their harmonic, transverse frequencies. Stability away from Γ wasn't calculated. Intensities are areas, averaged over directions and for a mole of the formula as it's written. A relative one has the largest as 100, and is null where symmetry forbids the line. Brackets give the direction of the field that is absorbed. Only the main shares of the kinetic energy are given.", "The remaining notes are on the crystal's structure and ground state.", "The gap in r²SCAN+rVV10 is typically 20 to 30% too narrow, by our tests."], "caution": "Some of these results are doubtful; see the notes after them.", "structure": {"cell": {"a": 7.484, "b": 4.322, "c": 7.523, "beta": 109.35}, "sites": [["Ba", "1a", 0, 0, 0], ["Ba", "1e", 0.5, 0.5, 0], ["Sr", "1f", 0, 0.5, 0.5], ["Ca", "1g", 0.5, 0, 0.5], ["S", "2m", 0.2496, 0, 0.7309], ["S", "2n", 0.2631, 0.5, 0.2725]], "relaxed_in": "r²SCAN+rVV10", "starting_structure": "a calculated one from the Alexandria database"}, "values": {"infrared_active_lines": 15, "strongest_line_cm-1": 167, "its_intensity_km_per_mol": 682, "total_intensity_km_per_mol": 3115, "highest_polar_longitudinal_frequency_cm-1": 292, "lines": [{"frequency_cm-1": 71, "symmetry": "Bu (⊥ b)", "relative_intensity": 0, "raman_active": false, "kinetic_energy": "Ba 80%"}, {"frequency_cm-1": 71, "symmetry": "Au (∥ b)", "relative_intensity": 0, "raman_active": false, "kinetic_energy": "Ba 85%"}, {"frequency_cm-1": 94, "symmetry": "Bu (⊥ b)", "relative_intensity": 0, "raman_active": false, "kinetic_energy": "Ba 64%, Sr 24%"}, {"frequency_cm-1": 97, "symmetry": "Au (∥ b)", "relative_intensity": 1, "raman_active": false, "kinetic_energy": "Sr 50%, Ba 42%"}, {"frequency_cm-1": 101, "symmetry": "Bu (⊥ b)", "relative_intensity": 2, "raman_active": false, "kinetic_energy": "Ba 53%, Sr 24%"}, {"frequency_cm-1": 114, "symmetry": "Au (∥ b)", "relative_intensity": 2, "raman_active": false, "kinetic_energy": "Ca 57%, S 18%, Sr 16%"}, {"frequency_cm-1": 136, "symmetry": "Bu (⊥ b)", "relative_intensity": 0, "raman_active": false, "kinetic_energy": "Sr 50%, Ba 24%, Ca 20%"}, {"frequency_cm-1": 156, "symmetry": "Bu (⊥ b)", "relative_intensity": 83, "raman_active": false, "kinetic_energy": "S 66%, Ba 33%"}, {"frequency_cm-1": 165, "symmetry": "Ag", "relative_intensity": null, "raman_active": true, "kinetic_energy": "S 100%", "motion": "stretches Ca–S"}, {"frequency_cm-1": 166, "symmetry": "Bg", "relative_intensity": null, "raman_active": true, "kinetic_energy": "S 100%", "motion": "stretches Ca–S"}, {"frequency_cm-1": 167, "symmetry": "Bu (⊥ b)", "relative_intensity": 100, "raman_active": false, "kinetic_energy": "S 66%, Sr 20%"}, {"frequency_cm-1": 170, "symmetry": "Au (∥ b)", "relative_intensity": 98, "raman_active": false, "kinetic_energy": "S 62%, Ca 32%", "motion": "stretches Ca–S"}, {"frequency_cm-1": 183, "symmetry": "Bu (⊥ b)", "relative_intensity": 18, "raman_active": false, "kinetic_energy": "Ca 58%, Sr 17%", "motion": "stretches Ca–S"}, {"frequency_cm-1": 193, "symmetry": "Bu (⊥ b)", "relative_intensity": 9, "raman_active": false, "kinetic_energy": "S 63%, Ca 21%", "motion": "stretches Sr–S and Ca–S"}, {"frequency_cm-1": 197, "symmetry": "Au (∥ b)", "relative_intensity": 50, "raman_active": false, "kinetic_energy": "S 82%", "motion": "stretches Sr–S"}, {"frequency_cm-1": 198, "symmetry": "Bg", "relative_intensity": null, "raman_active": true, "kinetic_energy": "S 100%", "motion": "stretches Sr–S"}, {"frequency_cm-1": 200, "symmetry": "Ag", "relative_intensity": null, "raman_active": true, "kinetic_energy": "S 100%", "motion": "stretches Sr–S"}, {"frequency_cm-1": 206, "symmetry": "Bu (⊥ b)", "relative_intensity": 64, "raman_active": false, "kinetic_energy": "Ca 55%, S 27%", "motion": "stretches Ca–S and Sr–S"}, {"frequency_cm-1": 221, "symmetry": "Bu (⊥ b)", "relative_intensity": 29, "raman_active": false, "kinetic_energy": "S 86%", "motion": "stretches Sr–S"}, {"frequency_cm-1": 236, "symmetry": "Ag", "relative_intensity": null, "raman_active": true, "kinetic_energy": "S 100%", "motion": "stretches Ca–S"}, {"frequency_cm-1": 255, "symmetry": "Ag", "relative_intensity": null, "raman_active": true, "kinetic_energy": "S 100%", "motion": "stretches Sr–S"}]}, "ground_state": {"method": "r²SCAN+rVV10", "program": "dft", "energy_above_hull_meV_per_atom": 39, "magnetic_order": "none"}, "notes_on_the_results": {"notes": ["The second strongest line, at 170 cm⁻¹, is 98% as strong as the strongest, so a small error could make them change places.", "The Born charges, as means over directions and each element's atoms, are 2.58 for Ba, 2.36 for Sr, 2.37 for Ca and −2.47 for S."]}, "run_times": {"this_property": ["r²SCAN+rVV10 finite-difference Γ-point phonons with their ground state (8 atoms, 60 k-points): 48 s on 16 vCPUs (Intel Xeon).", "r²SCAN DFPT permittivity and Born charges with their ground state (8 atoms, 60 k-points, further k-points of its own for the field's response): 20 s on 16 vCPUs (AMD EPYC).", "Together these used 18 vCPU-minutes."]}}